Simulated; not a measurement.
{"material": "amorphous Hf₈₇Zr₁₃ oxynitride with 6% N", "nominal_atomic_percent": {"Hf": 29.57, "N": 3.96, "O": 62.05, "Zr": 4.42}, "how_its_cells_were_made": "The learned potential PET-MAD-S 1.6 cooled 6 melts of about 100 atoms (starting temperature 4200 to 4500 K) at 94 to 280 K/ps, with its pressure corrected to DFT's, to 45% of their starting temperature, and then to 300 K in a few ps. VASP, in r²SCAN+rVV10 without spin, then relaxed each glass's atoms and volume at 0 K. Springs kept the hot anions from pairing. So fast a quench leaves more disorder than a real glass has, and the composition may really crystallise or unmix.", "cell": "Number 3 of 6. One cell's values scatter about the glass's.", "atoms_in_the_cell": {"Hf": 30, "N": 4, "O": 62, "Zr": 4}, "structure": {"method": "A learned potential's quench, last relaxed in r²SCAN+rVV10 by our DFT code.", "cubic_cell_side_angstrom": 10.762, "positions_angstrom": {"Hf": [[8.89, 1.17, 7.4], [7.5, 3.76, 8.48], [3.58, 3.76, 8.71], [5.95, 0.08, 2.21], [3.87, 7.5, 1.14], [5.31, 9.86, 7.2], [2.38, 1.41, 2.18], [9.12, 0.22, 3.91], [10.65, 4.68, 7.87], [10.13, 5.98, 2.38], [3.41, 10.73, 10.13], [8.61, 9.02, 6.46], [6.6, 8.01, 4.04], [4.99, 2.8, 0.5], [7.01, 5.96, 1.4], [1.59, 6.45, 5.13], [7.87, 5.29, 5.47], [2.25, 4.71, 1.31], [8.19, 3.21, 2.76], [3.34, 1.42, 5.48], [1.22, 1.78, 7.89], [8.62, 8.86, 1.39], [6.42, 1.97, 5.22], [1.15, 9.7, 6.41], [9.81, 7.55, 9.61], [0.16, 10.45, 9.89], [4.51, 6.54, 6.54], [10.26, 3.2, 0.21], [0.65, 8.91, 3.1], [4.76, 4.51, 3.56]], "N": [[9.11, 9.63, 10.27], [10.2, 9.63, 5.02], [10.33, 10.5, 7.69], [0.65, 4.91, 6.01]], "O": [[1.26, 2.8, 1.27], [6.45, 1.37, 0.6], [7.46, 2.84, 6.71], [9.12, 2.13, 1.34], [0.07, 7.1, 3.94], [6.14, 6.08, 3.43], [7.57, 9.69, 3.23], [2.48, 6.44, 0.1], [6.13, 5.48, 6.54], [3.54, 4.18, 10.65], [5.54, 6.72, 0.44], [1.95, 10.64, 3.39], [2.07, 0.01, 8.59], [3.65, 5.76, 2.35], [1.73, 7.63, 6.98], [3.43, 5.66, 8.06], [4.64, 0.41, 3.88], [3.46, 5.55, 5.05], [5.28, 10.43, 9.17], [1.41, 0.92, 6.04], [9.23, 4.13, 9.47], [5.25, 1.02, 6.52], [9.99, 10.19, 2.26], [8.08, 0.54, 5.66], [4.7, 7.85, 4.95], [1.46, 3.65, 8.81], [0.83, 8.59, 9.57], [4.39, 8.13, 7.77], [10.29, 2.63, 7.05], [1.86, 8.53, 4.79], [6.2, 4.01, 1.76], [1.12, 4.93, 3.24], [10.73, 1.7, 9.63], [0.46, 6.23, 8.94], [3.85, 1.92, 9.72], [9.68, 2.17, 3.97], [6.8, 9.62, 0.79], [7.49, 10.2, 7.89], [3.48, 8.71, 10.3], [0.29, 5.08, 0.79], [6.63, 9.11, 5.83], [2.06, 2.42, 4.05], [9.29, 4.68, 3.96], [3.42, 10.12, 6.05], [8.68, 4.7, 1.47], [7.9, 1.82, 9.06], [8.33, 7.02, 0.11], [10.51, 7.81, 1.49], [2.52, 8.34, 2.42], [6.88, 3.82, 4.33], [8.7, 5.04, 7.22], [4.64, 2.93, 4.85], [9.05, 7.76, 7.86], [3.04, 2.53, 7.15], [7.13, 1.44, 3.3], [4.13, 0.69, 1.26], [5.73, 3.78, 9.36], [8.12, 7.25, 5.27], [8.12, 7.23, 2.6], [5.13, 8.85, 2.59], [1.68, 0.17, 0.54], [3.77, 3.12, 2.19]], "Zr": [[3.59, 9.32, 3.98], [7.21, 10.75, 9.89], [0.42, 3.5, 4.55], [2.4, 7.36, 9.0]]}}, "density": {"method": "The volume that VASP's r²SCAN+rVV10 gave after the learned potential's quench.", "known_error": "It was 4% from the measured density (root mean square) in 45 oxide glasses and dense films.", "g_per_cm3": 9.02}, "thermal_conductivity": {"method": "Calculated by the harmonic theory of Allen and Feldman, in r²SCAN+rVV10 without spin, by our plane-wave PAW DFT code. That relaxed the cell's atoms again at its volume, to 0.003 eV/Å, and found its force constants by perturbation theory, at 500 eV and Γ. They were interpolated to 4×4×4 wavevectors, with the long-ranged forces of the Born charges. A mode's diffusivity sums its couplings to the others by the heat flux, and we gave that sum's delta function a Gaussian's standard deviation of 1.1 meV, which is four spacings of the lower half of the modes. The modes have Bose–Einstein statistics, and the structure is frozen at every temperature. Anharmonicity, the long free paths of sound waves, any electrons' heat and a film's interfaces are left out.", "known_error": "It usually reads low, and it failed its check on films. For about 55 bulk oxide glasses at room temperature, it gave a median 0.8 of the measured value, and 0.65 to 1.1 for eight in ten. About a quarter of those were measured as diffusivities, which we multiplied by our own heat capacities. For 19 oxide and nitride films the median was 0.8 too, but that range was 0.5 to 1.6, and it predicted the changes between one laboratory's films no better than assuming none. In–Zn and In–Ga–Zn oxides read 0.45 to 0.75, and no oxide of Hf or Zr could be checked. Other temperatures are nearly unchecked, and the cold values can be much lower still, as Si₃N₄'s was at 100 K.", "at_300_k_w_per_m_k": 0.841, "along_x_y_and_z_at_300_k_w_per_m_k": [0.867, 0.879, 0.777], "by_temperature_w_per_m_k": {"100 K": 0.407, "150 K": 0.563, "200 K": 0.685, "250 K": 0.775, "300 K": 0.841, "400 K": 0.923, "500 K": 0.969, "600 K": 0.997}}, "dielectric_response": {"method": "Perturbation theory in r²SCAN+rVV10 by our DFT code, on a shifted 2×2×2 mesh, with the ions' part from the harmonic modes at Γ. One soft mode can dominate that part in a cell.", "known_error": "These weren't themselves checked against measurements. In 356 oxide cells both constants were a median 2% above those of a method in VASP, whose static constant erred by about 25% against measured oxides. That one was 1.6 to 1.8 times too high for five of nine films with much La or Zr, and only 0.4 to 0.6 of the four highest measured constants, those of Nb₂O₅, SrTa₂O₆, LaLuO₃ and a bismuth borate.", "electronic_dielectric_constant": 4.59, "static_dielectric_constant": 21.7, "mean_born_charges_e": {"Hf": 4.98, "N": -3.07, "O": -2.54, "Zr": 5.12}}, "notes_on_the_results": {"remarks": ["1 of the 6 melts showed Bragg peaks at first, and ended amorphous only when cooled again, faster."]}, "run_times": ["r²SCAN+rVV10 relaxation, perturbation theory with a field and Allen–Feldman sums in our DFT code (100 atoms): 632 s on 16 vCPUs (AMD EPYC)."]}